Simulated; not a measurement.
{"formula": "Ag3VO4", "space_group": "Pmn2_1", "property": "orbital make-up of the electronic states", "method": {"name": "r²SCAN, with Löwdin's projections of the states", "program": "our DFT code", "known_error": "In our tests on 61 crystals, our DFT code and VASP agreed within 0.05 eV on a centre and 1 point on a share nine times in ten, but another choice of orbitals often changes a share by 10 to 60% of itself, and typically moves a centre by 0.1 eV, or by 0.3 for an early metal's d and 0.7 for a metal's p."}, "notes": ["Our DFT code projects the states on free atoms' orbitals, made orthogonal by Löwdin's method, and our own script averages over energy, so counts and shares are approximate.", "A shell's centre is the mean energy of the middle 80% of its filled states, over all its element's atoms, and its marks are the means around their 10% and 90% points. Its count includes its share of the bonds, so a formally empty shell has one too.", "What a shell has below the lowest energy that is counted, as in the 2s bands of N, O and F, is left out, so its count can be short.", "Energies are from the valence-band top, and states are counted down to −12 eV. A shell may have gaps between its marks, so its centre is a mean and needn't be a level. Weight in a distant band can pull a mark far out, and the centre too.", "The shares of the highest filled and the lowest empty state are means over any states that are degenerate with them. Those within 0.3 eV can differ, since a flatter band nearby can outweigh that state.", "The remaining notes are on the crystal's structure and ground state.", "r²SCAN puts Cu's and Ag's filled d levels too high, so such a compound's gap is typically 0.8 to 1.5 eV too narrow, and can close."], "caution": "Some of these results are doubtful; see the notes after them.", "structure": {"cell": {"a": 6.898, "b": 6.221, "c": 5.585}, "sites": [["Ag", "2a", 0, 0.1926, 0], ["Ag", "4b", 0.2163, 0.3015, 0.4676], ["V", "2a", 0, 0.8007, 0.468], ["O", "2a", 0, 0.0497, 0.6025], ["O", "2a", 0, 0.8276, 0.1629], ["O", "4b", 0.2044, 0.6613, 0.56]], "relaxed_in": "r²SCAN", "starting_structure": "a calculated one from the Open Quantum Materials Database"}, "values": {"filled_shells": {"Ag 4d": {"electrons_per_atom": 9.8, "centre_eV": -1.99, "lower_mark_eV": -4.1, "upper_mark_eV": -0.7}, "V 3d": {"electrons_per_atom": 3.0, "centre_eV": -3.97, "lower_mark_eV": -5.1, "upper_mark_eV": -1.1}, "O 2p": {"electrons_per_atom": 4.9, "centre_eV": -3.46, "lower_mark_eV": -5.0, "upper_mark_eV": -0.6}}, "shares_within_0.3_eV_of_the_valence_band_top_percent": {"Ag 4d": 52, "O 2p": 44, "V 3d": 1, "the rest": 2}, "shares_within_0.3_eV_of_the_conduction_band_bottom_percent": {"O 2p": 8, "Ag 4d": 6, "V 3d": 3, "the rest": 83}, "shares_of_the_highest_filled_state_percent": {"O 2p": 50, "Ag 4d": 49, "the rest": 1}, "shares_of_the_lowest_empty_state_percent": {"O 2p": 9, "Ag 4d": 6, "the rest": 84}}, "ground_state": {"method": "r²SCAN", "program": "our DFT code", "energy_above_hull_meV_per_atom": 34, "magnetic_order": "none"}, "notes_on_the_results": {"notes": ["The rest of the states lies in shells that aren't named, such as most elements' outer s, or in no orbital, as between the atoms. At the conduction-band bottom it is so large that the named shells are a poor description. Most metals' empty p shells aren't projected on, so their neighbours' counts and shares take in part of that weight.", "The remaining notes are on the crystal's structure and ground state.", "The crystal lies 34 meV per atom above another structure of this formula, a measured one (COD 4001677) in space group C2/c."]}, "run_times": {"this_property": ["Our DFT code, r²SCAN single point with density of states (16 atoms, 80 k-points, 720-point k-mesh for the density of states): 61 s on 16 vCPUs (Intel Xeon)."]}}